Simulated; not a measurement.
{"formula": "PbFeO(BO3)", "space_group": "Pnma", "property": "the elastic constants, and the bulk, shear and Young's moduli", "method": {"name": "small strains, starting from the crystal as relaxed in vdW-DF2", "program": "VASP 6.6.1", "run_in": "vdW-DF2", "as_run": ["VASP strained the relaxed crystal, in vdW-DF2."], "in_general": "The cell is strained slightly along each independent direction, its atoms are relaxed, and the elastic constants are read from the stresses, in the ground state's own method and magnetic order. The moduli are Hill's means for a dense polycrystal at 0 K. They say how a perfect crystal gives at first, and nothing of when it yields or breaks. Our DFT code, VASP or ABINIT gives the forces and stresses, and our own scripts fit the constants to them. Outside our DFT code they also relax the atoms, and they correct VASP's stress for its cutoff."}, "notes": ["VASP strained the relaxed crystal, in vdW-DF2."], "values": {"bulk_modulus_in_GPa": null, "shear_modulus_in_GPa": null, "Young's_modulus_in_GPa": null}, "structure": {"cell": {"a": 6.783, "b": 6.093, "c": 8.959}, "sites": [["Pb", "4c", 0.024, 0.25, 0.3491], ["Fe", "4a", 0, 0, 0], ["B", "4c", 0.2853, 0.25, 0.7633], ["O", "4c", 0.2096, 0.25, 0.9078], ["O", "4c", 0.3898, 0.25, 0.4009], ["O", "8d", 0.1746, 0.5504, 0.1918]], "relaxed_in": "vdW-DF2", "starting_structure": "a measured one from the Crystallography Open Database"}, "notes_on_the_results": {"notes": ["Stiffness: no result. A strained cell's calculation didn't finish."]}, "run_times": {"this_calculation": ["The learned potential PET-OMat, finite-difference Hessian to precondition DFT's relaxation, 3 runs (28 atoms): 15 to 16 s each on 4 vCPUs (AMD EPYC), summing to 46 s.", "VASP, vdW-DF2 relaxation in a fixed cell for the elastic constants (28 atoms, 630 k-points, spin-polarised, 6 steps): 9.3 h on 32 vCPUs (Intel Xeon).", "VASP, vdW-DF2 relaxation in a fixed cell for the elastic constants, unfinished (28 atoms, 630 k-points, spin-polarised): 10 h on 32 vCPUs (AMD EPYC).", "Together these used 619 vCPU-hours."]}}